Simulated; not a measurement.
{"material": "amorphous SiO₂/largely crystalline HfO₂ with an oxide layer of 50% Bi and 50% Ca", "family": "dipole layers between amorphous silica and largely crystalline hafnia", "design": {"dopant": "Ca", "codopant": "Bi", "share": 50}, "added_cations_1e14_per_cm2": {"Bi": 3.63, "Ca": 3.63}, "method": "Learned potentials made this structure. NEP89 quenched the two films, and PET-MAD relaxed them, and then, with every mass set to 25 u, melted the middle of the stack at 5000 K, held it at 3200 K for 4.5 ps, cooled it to 1400 K in 9 ps and then to 100 K, and relaxed it. r²SCAN at 500 eV (PAW, Γ point, dipole correction) then relaxed it for up to 12 steps, towards 0.12 eV/Å. Atoms tagged 0 stayed where the potentials put them, and those tagged 2 moved as one body. The undoped stacks' and crystalline oxides' values were calculated beforehand in the DFT code, with the same PAW files. A threshold shift is the vacuum step of a blank, which is the same stack with a layer of HfO₂, less this stack's.", "check_against_measurements": "This method missed its check: for six elements, differences between mean shifts were 0.32 V off, where 0.25 was allowed and predicting no change gives 0.44. That supports a large change's direction, and not its size. The other quantities are unchecked. No measured shift was compared for Bi. No measured shift was compared for Ca.", "limits": "There is no silicon channel, gate metal or fixed charge, and the layer was put at the interface by hand. The potentials have no explicit long-range electrostatics. PET-MAD's energies favour large dipoles more than r²SCAN's do, so it probably exaggerates differences between layers. The slab's free faces can set its gap. The melt's height is fixed by an assumed volume for each oxide, which the added thickness mostly repeats.", "note": "This is one small glass. Its step scatters from glass to glass by 0.6 to 1.2 V, depending on the layer, so only the mean of many is a prediction. A state's shares are as the DFT code divides it among the atoms, and another division would give other shares.", "zero_of_the_shifts": "The blank only adds HfO₂ to HfO₂, which should shift nothing, yet its vacuum step lies 0.26 ± 0.05 V from that of the stack with no layer, for an unknown cause. So the zero of these shifts is unsure by about that much, and those from the blank were mostly more negative than the measured ones.", "threshold_shift_of_all_cells_V": {"mean": -0.897, "standard_error": 0.081, "cells": 127, "mean_from_the_stack_with_no_layer": -0.626}, "r2SCAN": {"vacuum_step_hafnia_less_silica_eV": -1.191, "slab_gap_eV": 3.78, "highest_filled_state_shares": {"O": 0.91, "Si": 0.04, "Hf": 0.0, "Bi": 0.04, "Ca": 0.01}, "lowest_empty_state_shares": {"O": 0.49, "Si": 0.02, "Hf": 0.05, "Bi": 0.41, "Ca": 0.03}, "threshold_shift_V": -0.417, "largest_force_left_eV_per_angstrom": 0.061, "dopants": {"Bi": {"effective_coordination_number": 3.21, "oxygen_bond_angstrom": 2.138, "share_of_its_oxygens_on_Si": 0.67, "share_of_its_oxygens_on_Hf": 0.25}, "Ca": {"effective_coordination_number": 3.99, "oxygen_bond_angstrom": 2.293, "share_of_its_oxygens_on_Si": 0.73, "share_of_its_oxygens_on_Hf": 0.33}}, "Si_O_Si_bridges": 40, "oxygens_on_one_Si": 16, "O_O_bonds": 0}, "structure_from_the_learned_potentials": {"cell_angstrom": [10.5, 10.5, 29.0], "elements": "O O O Si O Si O Si O O O Si Si O Si O Si O O Si O O O Si Si O O O Si Si O Si O Si O Si O Si O Si O O Si O Si O O O O Si O O O O O O O O O O Si O Si O Si O O O O O Si O Hf Hf O Hf O O O O O O Hf O Hf Hf O Hf O Hf O O O O O Hf Hf Hf O O Hf O Hf O O O O Hf Hf O O O Hf O O O Hf O O Hf O O O Hf O O O O O O Hf O Hf O O O Hf O O Hf O O Hf O Bi Ca O O O Bi Ca O Bi O Ca O O Ca O Bi O O", "tags": "111010011010001111101001000000111001010101100100101101010011110010001110222112122122121111221112111212121121212122121122212221212111212212121221111111111111111111", "positions_angstrom": [[2.352, 5.519, 9.77], [0.662, 8.016, 16.189], [4.586, 0.284, 9.84], [3.048, 6.274, 8.518], [10.113, 4.587, 13.627], [3.704, 4.766, 6.053], [3.866, 1.414, 7.564], [0.938, 9.487, 15.51], [5.074, 5.74, 14.016], [5.513, 8.206, 5.438], [9.828, 2.55, 11.849], [8.765, 9.824, 6.371], [5.03, 0.634, 8.38], [2.208, 0.648, 5.614], [6.463, 6.25, 13.327], [7.632, 6.023, 14.423], [5.608, 7.014, 9.075], [6.633, 10.087, 11.681], [8.418, 1.505, 9.931], [8.962, 6.721, 6.562], [3.078, 5.029, 15.502], [8.94, 5.704, 7.842], [10.147, 10.12, 5.527], [4.643, 5.55, 15.576], [7.987, 1.631, 8.358], [7.657, 6.452, 5.592], [0.04, 3.918, 8.999], [5.44, 9.821, 7.489], [5.764, 9.775, 5.882], [8.961, 4.293, 8.638], [3.547, 0.641, 12.155], [5.908, 8.705, 11.596], [0.442, 0.944, 9.844], [3.611, 1.467, 5.963], [2.461, 5.691, 5.45], [0.371, 3.462, 12.709], [8.666, 0.412, 7.561], [9.704, 1.272, 10.859], [1.766, 6.825, 7.697], [0.901, 9.956, 9.266], [6.324, 6.992, 7.636], [7.998, 4.501, 9.907], [3.614, 10.114, 10.929], [6.371, 1.542, 8.43], [6.106, 6.777, 6.03], [7.957, 10.05, 14.045], [8.414, 3.063, 7.708], [5.112, 5.533, 5.627], [4.272, 8.738, 11.493], [1.471, 6.856, 6.088], [6.326, 7.97, 10.159], [10.304, 8.893, 9.675], [4.819, 0.511, 5.287], [1.306, 4.051, 11.524], [8.879, 8.308, 6.967], [10.442, 6.047, 10.645], [3.632, 4.993, 7.674], [3.628, 3.132, 5.641], [6.184, 7.797, 12.933], [9.709, 0.08, 11.983], [9.18, 9.515, 13.14], [0.024, 9.503, 14.111], [1.202, 9.896, 6.033], [1.726, 8.403, 5.553], [6.529, 4.576, 10.655], [1.096, 9.805, 7.637], [4.09, 7.516, 8.717], [7.354, 10.024, 5.554], [5.899, 3.203, 11.027], [2.231, 9.705, 10.187], [0.905, 4.875, 10.164], [10.402, 6.494, 5.82], [4.075, 9.367, 23.279], [9.332, 9.362, 23.292], [5.222, 0.614, 23.714], [3.126, 9.338, 19.546], [1.716, 5.92, 18.023], [0.295, 2.362, 21.895], [9.722, 9.391, 18.089], [5.547, 5.866, 21.894], [5.218, 4.117, 23.709], [4.191, 7.437, 19.484], [4.071, 5.863, 23.279], [8.078, 2.362, 21.709], [5.696, 0.558, 18.252], [1.413, 0.614, 22.177], [4.845, 6.989, 16.395], [0.388, 7.675, 18.314], [1.672, 4.094, 20.008], [8.289, 5.868, 19.565], [0.298, 9.364, 21.896], [8.073, 5.866, 21.708], [1.742, 9.369, 18.179], [7.097, 2.295, 17.987], [4.18, 4.326, 19.351], [1.408, 7.613, 22.173], [5.822, 3.899, 18.21], [3.13, 2.332, 19.536], [6.901, 7.63, 20.043], [2.782, 0.619, 23.652], [0.415, 0.594, 18.349], [10.475, 7.608, 23.707], [2.891, 5.862, 19.623], [5.217, 7.614, 23.71], [6.875, 5.48, 11.979], [7.009, 9.271, 18.047], [8.036, 0.614, 23.67], [5.772, 7.657, 18.248], [4.072, 2.363, 23.281], [1.714, 0.7, 20.001], [2.82, 5.86, 21.69], [2.43, 9.657, 14.888], [1.409, 4.112, 22.174], [2.826, 9.375, 21.692], [1.836, 2.4, 17.99], [5.553, 9.367, 21.9], [8.38, 2.337, 19.606], [4.486, 9.375, 17.882], [2.778, 4.115, 23.648], [9.33, 2.36, 23.291], [0.293, 5.861, 21.891], [9.799, 2.36, 18.082], [8.032, 7.614, 23.665], [6.663, 4.114, 22.191], [10.474, 4.111, 23.709], [9.467, 0.604, 19.872], [2.825, 2.362, 21.691], [6.919, 4.027, 20.018], [2.778, 7.616, 23.642], [6.925, 0.598, 19.98], [8.339, 9.358, 19.603], [9.425, 4.152, 19.806], [9.327, 5.86, 23.29], [5.908, 0.432, 16.103], [8.031, 4.113, 23.665], [8.082, 9.372, 21.709], [0.366, 4.147, 18.324], [10.479, 0.611, 23.712], [1.662, 7.613, 20.045], [6.667, 0.615, 22.194], [4.539, 2.26, 18.005], [5.552, 2.364, 21.901], [6.662, 7.615, 22.191], [4.222, 0.56, 19.77], [7.908, 0.898, 15.643], [1.04, 6.001, 15.279], [0.604, 4.011, 16.229], [5.514, 4.392, 16.289], [6.775, 5.848, 18.159], [2.271, 2.88, 15.746], [1.583, 0.389, 13.03], [9.062, 8.075, 12.458], [8.493, 4.243, 15.068], [0.562, 0.386, 16.268], [5.922, 1.538, 12.317], [7.503, 2.521, 14.26], [5.585, 5.524, 9.695], [4.489, 9.202, 15.523], [9.691, 5.875, 17.938], [9.006, 7.488, 10.421], [1.261, 2.527, 13.717], [9.434, 7.581, 19.803]]}, "structure_after_r2SCAN": {"cell_angstrom": [10.5, 10.5, 29.0], "elements": "O O O Si O Si O Si O O O Si Si O Si O Si O O Si O O O Si Si O O O Si Si O Si O Si O Si O Si O Si O O Si O Si O O O O Si O O O O O O O O O O Si O Si O Si O O O O O Si O Hf Hf O Hf O O O O O O Hf O Hf Hf O Hf O Hf O O O O O Hf Hf Hf O O Hf O Hf O O O O Hf Hf O O O Hf O O O Hf O O Hf O O O Hf O O O O O O Hf O Hf O O O Hf O O Hf O O Hf O Bi Ca O O O Bi Ca O Bi O Ca O O Ca O Bi O O", "tags": "111010011010001111101001000000111001010101100100101101010011110010001110222112122122121111221112111212121121212122121122212221212111212212121221111111111111111111", "positions_angstrom": [[2.345, 5.523, 9.773], [0.469, 7.657, 15.922], [4.579, 0.248, 9.833], [3.048, 6.274, 8.518], [9.999, 4.425, 13.524], [3.704, 4.766, 6.053], [3.866, 1.414, 7.564], [0.811, 9.105, 15.238], [4.995, 5.43, 13.741], [5.513, 8.206, 5.438], [9.728, 2.48, 11.747], [8.765, 9.824, 6.371], [5.03, 0.634, 8.38], [2.208, 0.648, 5.614], [6.384, 6.129, 13.25], [7.494, 5.856, 14.389], [5.605, 7.026, 9.081], [6.452, 10.069, 11.863], [8.346, 1.41, 9.919], [8.962, 6.721, 6.562], [2.913, 4.715, 15.138], [8.94, 5.704, 7.842], [10.147, 10.12, 5.527], [4.471, 5.216, 15.267], [7.987, 1.631, 8.358], [7.657, 6.452, 5.592], [0.04, 3.918, 8.999], [5.44, 9.821, 7.489], [5.764, 9.775, 5.882], [8.961, 4.293, 8.638], [3.473, 0.59, 12.137], [5.83, 8.65, 11.664], [0.388, 0.881, 9.844], [3.611, 1.467, 5.963], [2.461, 5.691, 5.45], [0.292, 3.333, 12.605], [8.666, 0.412, 7.561], [9.624, 1.163, 10.834], [1.766, 6.825, 7.697], [0.877, 9.913, 9.256], [6.324, 6.992, 7.636], [7.985, 4.476, 9.884], [3.597, 10.072, 10.909], [6.371, 1.542, 8.43], [6.106, 6.777, 6.03], [7.994, 9.694, 14.063], [8.414, 3.063, 7.708], [5.112, 5.533, 5.627], [4.198, 8.673, 11.476], [1.471, 6.856, 6.088], [6.303, 7.972, 10.205], [10.288, 8.85, 9.673], [4.819, 0.511, 5.287], [1.269, 3.988, 11.493], [8.879, 8.308, 6.967], [10.437, 6.032, 10.664], [3.632, 4.993, 7.674], [3.628, 3.132, 5.641], [5.99, 7.694, 13.006], [9.593, -0.016, 11.956], [9.089, 9.276, 12.981], [0.026, 9.032, 13.759], [1.202, 9.896, 6.033], [1.726, 8.403, 5.553], [6.506, 4.562, 10.609], [1.096, 9.805, 7.637], [4.09, 7.516, 8.717], [7.354, 10.024, 5.554], [5.856, 3.208, 10.994], [2.206, 9.676, 10.175], [0.9, 4.863, 10.16], [10.402, 6.494, 5.82], [3.83, 8.991, 22.963], [9.087, 8.986, 22.975], [4.977, 0.238, 23.397], [2.892, 8.966, 19.222], [1.488, 5.558, 17.709], [0.051, 1.986, 21.578], [9.487, 9.017, 17.79], [5.303, 5.49, 21.578], [4.973, 3.741, 23.392], [3.948, 7.06, 19.146], [3.826, 5.488, 22.962], [7.833, 1.986, 21.392], [5.448, 0.191, 17.941], [1.168, 0.238, 21.86], [4.656, 6.645, 16.081], [0.146, 7.306, 18.018], [1.429, 3.73, 19.7], [8.046, 5.501, 19.251], [0.054, 8.988, 21.58], [7.828, 5.49, 21.391], [1.506, 9.012, 17.871], [6.856, 1.952, 17.691], [3.929, 3.963, 19.037], [1.163, 7.237, 21.856], [5.577, 3.54, 17.921], [2.887, 1.955, 19.236], [6.656, 7.266, 19.726], [2.537, 0.243, 23.336], [0.179, 0.223, 18.031], [10.23, 7.233, 23.39], [2.654, 5.498, 19.313], [4.973, 7.239, 23.394], [6.905, 5.517, 11.87], [6.781, 8.904, 17.724], [7.791, 0.239, 23.354], [5.54, 7.304, 17.929], [3.828, 1.988, 22.965], [1.471, 0.325, 19.692], [2.576, 5.485, 21.373], [2.328, 9.321, 14.7], [1.164, 3.736, 21.858], [2.582, 8.999, 21.375], [1.596, 2.018, 17.702], [5.308, 8.991, 21.583], [8.143, 1.973, 19.298], [4.263, 9.012, 17.558], [2.533, 3.74, 23.331], [9.085, 1.984, 22.975], [0.048, 5.485, 21.575], [9.555, 1.999, 17.762], [7.788, 7.239, 23.348], [6.418, 3.739, 21.874], [10.23, 3.735, 23.392], [9.228, 0.241, 19.55], [2.58, 1.986, 21.374], [6.672, 3.662, 19.715], [2.534, 7.24, 23.326], [6.681, 0.228, 19.663], [8.097, 8.99, 19.287], [9.182, 3.784, 19.504], [9.082, 5.484, 22.974], [5.733, 0.137, 15.813], [7.787, 3.738, 23.348], [7.837, 8.996, 21.392], [0.136, 3.775, 18.033], [10.234, 0.235, 23.395], [1.42, 7.243, 19.73], [6.422, 0.24, 21.877], [4.295, 1.898, 17.706], [5.307, 1.988, 21.584], [6.418, 7.239, 21.875], [3.978, 0.187, 19.46], [7.759, 0.662, 15.503], [0.897, 5.685, 15.021], [0.457, 3.669, 15.972], [5.273, 4.02, 15.993], [6.533, 5.477, 17.852], [2.173, 2.594, 15.506], [1.469, 0.144, 12.876], [8.717, 7.962, 12.16], [8.35, 4.023, 14.944], [0.315, -0.009, 15.941], [5.744, 1.577, 12.342], [7.38, 2.299, 14.104], [5.579, 5.523, 9.652], [4.45, 8.869, 15.099], [9.447, 5.502, 17.631], [8.951, 7.368, 10.175], [1.157, 2.31, 13.541], [9.188, 7.208, 19.499]]}, "run_times": ["melt and quench of 2 cells with the learned potential PET-MAD, 64 runs (162 atoms): 3,067 to 6,773 s each on 4 vCPUs (AMD EPYC, Intel Xeon).", "r²SCAN relaxation, 128 runs (162 atoms): 112 to 903 s each on 16 vCPUs (AMD EPYC, Intel Xeon).", "HSE06 single point, 4 runs (162 atoms): 463 to 796 s each on 16 vCPUs (AMD EPYC)."]}